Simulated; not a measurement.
{"formula": "C11H14Cl2O", "space_group": "P2_1", "property": "Bader charges", "method": {"name": "r²SCAN+rVV10, with Bader's analysis of the density", "program": "our DFT code", "known_error": "In our tests on over 100 crystals, our DFT code's and VASP's mean charges of an element differed by 0.01 e in the median, and by about 0.3 e at most, in perchlorates, where our DFT code's match a calculation with all the electrons."}, "notes": ["Sites are numbered by element in the order of the structure's list, and are given only where an element's atoms differ by 0.05 e or more.", "A Bader charge is not an oxidation state: in a salt it's usually smaller, and in an alloy it also counts how the atoms share the space.", "Our own script averages the atoms' charges, and gives any maximum of the density on a bond between two like atoms of a non-metal or metalloid to those atoms.", "The remaining notes are on the crystal's structure and ground state.", "In a crystal of molecules, the gap in r²SCAN+rVV10 was typically 35 to 45% narrower than by G₀W₀ in our tests."], "structure": {"cell": {"a": 6.456, "b": 8.306, "c": 10.145, "beta": 102.48}, "sites": [["C", "2a", -0.0158, 0, 0.0562], ["C", "2a", 0.0391, 0.4819, 0.7978], ["C", "2a", 0.1194, 0.3127, 0.7785], ["C", "2a", 0.1443, 0.078, 0.4417], ["C", "2a", 0.1639, 0.0253, 0.3028], ["C", "2a", 0.2203, 0.4648, 0.0444], ["C", "2a", 0.1908, 0.2015, 0.3458], ["C", "2a", 0.3123, 0.2749, 0.8832], ["C", "2a", 0.3653, 0.3469, 1.005], ["C", "2a", 0.3584, 0.9325, 0.2882], ["C", "2a", 0.4333, 0.8101, 0.8954], ["H", "2a", -0.0033, 0.2219, 0.7827], ["H", "2a", 0.0405, 0.1194, 0.0351], ["H", "2a", 0.0645, 0.2853, 0.3047], ["H", "2a", 0.102, 0.9132, 0.0359], ["H", "2a", 0.1625, 0.5655, 0.7822], ["H", "2a", 0.1554, 0.3003, 0.6786], ["H", "2a", 0.3343, 0.8027, 0.2938], ["H", "2a", 0.3487, 0.2531, 0.368], ["H", "2a", 0.3359, 0.7285, 0.9403], ["H", "2a", 0.3952, 0.9591, 0.1904], ["H", "2a", 0.4189, 0.1845, 0.8574], ["H", "2a", 0.3422, 0.9194, 0.8631], ["H", "2a", 0.4965, 0.9652, 0.3657], ["H", "2a", 0.5361, 0.2552, 0.1965], ["O", "2a", 0.2609, 0.5296, 0.1558], ["Cl", "2a", 0.1064, 0.5815, 0.5137], ["Cl", "2a", 0.3469, 0.0282, 0.5831]], "relaxed_in": "r²SCAN+rVV10", "starting_structure": "a measured one from the Crystallography Open Database"}, "values": {"mean_charges_e": {"C": 0.09, "H": 0.04, "O": -1.2, "Cl": -0.23}, "charges_of_unlike_sites_e": {"C1": -0.03, "C2": 0.07, "C3": 0.0, "C4": 0.18, "C5": 0.03, "C6": 0.97, "C7": -0.06, "C8": -0.08, "C9": -0.04, "C10": -0.02, "C11": -0.01, "H1": 0.07, "H2": 0.03, "H3": 0.08, "H4": 0.04, "H5": 0.01, "H6": 0.05, "H7": 0.05, "H8": 0.08, "H9": 0.01, "H10": 0.01, "H11": 0.08, "H12": 0.03, "H13": 0.04, "H14": 0.03}, "mean_basin_volumes_Å3": {"C": 8.7, "H": 6.4, "O": 18.5, "Cl": 30.0}}, "ground_state": {"method": "r²SCAN+rVV10", "program": "our DFT code", "energy_above_hull_meV_per_atom": 183, "magnetic_order": "none"}, "notes_on_the_results": {"notes": ["The remaining notes are on the crystal's structure and ground state.", "Its volume ends 9% smaller and its cell's c ends 6% shorter than in the measured structure from which it began. The calculation leaves out thermal and zero-point expansion."]}, "run_times": {"this_property": ["Our DFT code, r²SCAN+rVV10 single point with Bader charges (56 atoms, 72 k-points): 35 s on 16 vCPUs (AMD EPYC)."]}}